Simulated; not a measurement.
{"formula": "RbKYb2P2", "space_group": "P4mm", "property": "orbital make-up of the electronic states", "method": {"name": "r²SCAN+rVV10, with Löwdin's projections of the states", "program": "our DFT code", "known_error": "In our tests on 61 crystals, our DFT code and VASP agreed within 0.05 eV on a centre and 1 point on a share nine times in ten, but another choice of orbitals often changes a share by 10 to 60% of itself, and typically moves a centre by 0.1 eV, or by 0.3 for an early metal's d and 0.7 for a metal's p."}, "notes": ["Our DFT code projects the states on free atoms' orbitals, made orthogonal by Löwdin's method, and our own script averages over energy, so counts and shares are approximate.", "A shell's centre is the mean energy of the middle 80% of its filled states, over all its element's atoms, and its marks are the means around their 10% and 90% points. Its count includes its share of the bonds, so a formally empty shell has one too.", "Energies are from the valence-band top, and states are counted down to −12 eV, or −17 for Rb 4p, K 3p, Yb 5d and P 3p. A shell may have gaps between its marks, so its centre is a mean and needn't be a level. Weight in a distant band can pull a mark far out, and the centre too.", "The shares of the highest filled and the lowest empty state are means over any states that are degenerate with them. Those within 0.3 eV can differ, since a flatter band nearby can outweigh that state.", "The rest of the states lies in shells that aren't named, such as most elements' outer s, or in no orbital, as between the atoms. At the lowest empty state it is so large that the named shells are a poor description. Most metals' empty p shells aren't projected on, so their neighbours' counts and shares take in part of that weight.", "The d shell of Yb is wide enough to take in part of the neighbours' states, so its weight in the filled states can be too high.", "These states are calculated without spin–orbit coupling, which would split Rb 4p and Yb 4f, and could mix or swap the make-up of the band edges.", "The remaining notes are on the crystal's structure and ground state.", "r²SCAN binds trivalent Yb too weakly, by about 0.6 eV for each Yb atom beyond its usual error, and divalent YbCl₂ by 0.4, in our tests against measurement.", "r²SCAN puts ytterbium's filled 4f states too high, so the real gap may be much wider than r²SCAN's.", "With spin–orbit coupling a gap in r²SCAN+rVV10 is usually too narrow, so it needn't be nearer the real one than the gap without."], "values": {"filled_shells": {"Rb 4p": {"electrons_per_atom": 5.9, "centre_eV": -13.36, "lower_mark_eV": -13.4, "upper_mark_eV": -13.3}, "K 3p": {"electrons_per_atom": 6.0, "centre_eV": -16.29, "lower_mark_eV": -16.3, "upper_mark_eV": -16.3}, "Yb 5d": {"electrons_per_atom": 1.6, "centre_eV": null, "lower_mark_eV": null, "upper_mark_eV": -1.7}, "Yb 4f": {"electrons_per_atom": 13.8, "centre_eV": -0.08, "lower_mark_eV": -0.2, "upper_mark_eV": 0.0}, "P 3p": {"electrons_per_atom": 4.2, "centre_eV": -2.7, "lower_mark_eV": -3.7, "upper_mark_eV": -2.3}}, "shares_within_0.3_eV_of_the_valence_band_top_percent": {"Yb 4f": 98, "Yb 5d": 1, "the rest": 1}, "shares_within_0.3_eV_of_the_conduction_band_bottom_percent": {"Yb 5d": 56, "Yb 4f": 8, "P 3p": 3, "the rest": 34}, "shares_of_the_highest_filled_state_percent": {"Yb 4f": 100}, "shares_of_the_lowest_empty_state_percent": {"Yb 5d": 56, "Yb 4f": 1, "P 3p": 1, "the rest": 41}}, "structure": {"cell": {"a": 4.92, "c": 7.656}, "sites": [["Rb", "1a", 0, 0, 0], ["K", "1b", 0.5, 0.5, 0.242], ["Yb", "2c", 0.5, 0, 0.6204], ["P", "1a", 0, 0, 0.4397], ["P", "1b", 0.5, 0.5, 0.8053]], "relaxed_in": "r²SCAN+rVV10", "starting_structure": "a calculated one from the Open Quantum Materials Database"}, "ground_state": {"method": "r²SCAN+rVV10", "program": "our DFT code", "energy_above_hull_meV_per_atom": 69, "magnetic_order": "none"}, "notes_on_the_results": {"notes": ["Part of Yb 5d lies far down, among the s bands, which pull its lower mark down to −10.3 eV, and can pull its centre too, which comes out at −4.22 eV, so neither is given as a value.", "The highest energy at which Rb 4p holds most of the states is −13.31 eV, and the next band begins 2.55 eV above that. The highest energy at which K 3p holds most of the states is −16.21 eV, and the next band begins 2.75 eV above that.", "The remaining notes are on the crystal's structure and ground state.", "Spin–orbit coupling takes the ground state's density of states at the Fermi level from 0.00 to 3.88 per eV per atom."]}, "run_times": {"this_property": ["Our DFT code, r²SCAN+rVV10 single point with density of states (6 atoms, 144 k-points, 968-point k-mesh for the density of states): 21 s on 16 vCPUs (Intel Xeon)."]}}